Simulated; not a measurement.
{"defect": "interstitial O", "place": "3.8 Å into the amorphous SiO₂ from interface 2, amorphous La₂O₃ over amorphous SiO₂", "stack": "amorphous La₂O₃ on amorphous SiO₂", "series": ["interstitial O in a stack of amorphous La₂O₃ on amorphous SiO₂, by its depth at interface 2, amorphous La₂O₃ over amorphous SiO₂"], "model": "The clean cell has 195 atoms and is 11.0 × 11.0 Å in the plane. It repeats 13 Å of amorphous La₂O₃ and 13 Å of amorphous SiO₂, with no vacuum. The periodic stack has 13 Å of amorphous La₂O₃ and 13 Å of amorphous SiO₂, with two abrupt interfaces and no hydrogen. Both glasses were melted and quenched together, with walls to keep their cations from mixing, on the learned potential NEP89, and then annealed on the learned potential PET-MAD, while a restraint kept the layers from polarising along the normal. This one was chosen from 8 that r²SCAN relaxed, by their energies, gaps, built-in fields and odd coordinations. r²SCAN aged it by keeping whichever of 280 local disturbances lowered it, and relaxed its atoms and its period at a fixed area. It is one model of many possible local structures.", "method": "Plane-wave PAW DFT in our DFT code, with waves that fade out about a cutoff of 510 eV and end at 561, the one k-point (¼, ¼, ¼) and 0.01 eV of Gaussian smearing. The meta-GGA r²SCAN and the screened hybrid HSE06 each relaxed all the atoms, at a fixed lattice. The learned potential PET-MAD, which knows no charge, relaxed 120 starts near this site and proposed 32 forms. Rough neutral single points, and then the relaxed states' orbitals, suggested which charges could be stable with the Fermi level between about -1.6 and 5.3 eV on HSE06's scale below. No charge past ±4 was tried, nor past ±2 in a cell that differs from the clean one only by an O atom or an added H. r²SCAN relaxed the likeliest forms, and some that were built by rule, with the charge +2, +1, 0, −1 or −2. In each charge that it held, it also relaxed any new form among the lowest two that another learned potential found from those forms and 32 or more distortions. That search had two rounds, whose starts and forms are counted together, repeats included. The second had more and other distortions, and handed up to twice as many forms to r²SCAN. HSE06 relaxed the lowest of them and further starts, with the charge +2, +1, 0, −1 or −2. Each charge's lowest state was then solved again, in every functional, with a free spin and a search for lower electronic states. A charge counts only if it stays at the defect. Its periodic images are removed by this study's own solution of Komsa and Pasquarello's model, with a Gaussian charge and a fitted dipole between layers of calculated permittivity, lined up at the far atoms. As a check, HSE06 relaxed each state again in a cell of twice the area, without that search. A layer's band edges are calculated apart, in the same functional on a k-mesh, and lined up by the potential at its inner atoms. They are the bulk material's, and lack a thin layer's confinement, though a monolayer's are those of the lone sheet. A crystal's have r²SCAN's shift from spin–orbit coupling, which nothing else has, and a glass's lie in the tails of its bands. No energy has vibrations or temperature.", "known_errors": "Against 10 measured levels of dangling bonds at Si and SiC under SiO₂, HSE06 was 0.58 eV off on average (28% of the gap). That failed our check, as it did no better between like cases than predicting no change. On Si its +1/0 levels were on average 0.31 eV too low (28%), and its 0/−1 levels 0.13 eV too high (12%). On SiC those of a C adatom over a second-layer C, which may not be the measured centre, were 2.01 eV too high (62%). Against 46 measured levels of main-group defects in bulk crystals, placed in the middle of such stacks' channels, HSE06 gave a value for 43, and was 0.13 eV off on average (7% of the gap). That missed our marks, but beat predicting no change between like cases. Against 24 measured levels of transition metals placed likewise, HSE06 was 0.18 eV off on average (13% of the gap). That passed our check. Against 9 measured levels in insulators, which are less surely assigned, HSE06 gave a value for 7, and was 0.54 eV off on average (8% of the insulator's calculated gap), mostly too low. That missed our marks, but beat predicting no change between like cases. Against 36 measured valence offsets at insulators, HSE06 was 0.73 eV off on average (36% of their size), mostly too low. That missed our marks, but beat predicting no change between like cases. HSE06's isotropic hyperfine couplings were a median of 22% from 9 measured ones. That missed our marks, but beat predicting no change between like cases. A 4×4 k-mesh moved r²SCAN's formation energies of seven defects by up to 0.03 eV (about 1%) in a stack on Si that is 12 Å wide, and a Si vacancy's by 0.18 eV (about 5%) in one of 11 Å. The search for forms had one round unless the method says two, and it can miss a lower one, above all in a glass. After one round, a harder search put some charge over 0.1 eV lower in r²SCAN in 18 of 70 random defects, by 0.55 eV on average (19% of those formation energies) and up to 1.3. After two, a third round did so in 8 of 50 others, by 0.47 eV on average (23% of those formation energies) and up to 1.0. A state with fewer than two unpaired electrons had our DFT code's light search for lower electronic states, and its standard one lowered none of 180 such states. In 139 defects, VASP's r²SCAN levels on the same structures differed by 0.02 eV on average (0.8% of the first layer's HSE06 gap).", "notes": ["In charge 0 the atoms ended in different forms in HSE06 and r²SCAN, so part of their difference is one of structure.", "In HSE06's charge −1 and −2 the stack has rebonded well beyond the defect, and an atom over 5 Å away has moved by over 1 Å. Its energy and levels include that rearrangement.", "In HSE06's charge −1 and −2 the atoms that have moved or rebonded reach nearly or right across the cell, so that form may need its own periodic images. ", "The defect may have further levels in its own layer's wider gap, since a charge whose orbital lies in the bands of amorphous La₂O₃ can't be kept on it here.", "In charge +2 it lies 2.4 Å into the amorphous SiO₂ from interface 2, amorphous La₂O₃ over amorphous SiO₂.", "In charge +1 it lies 2.5 Å into the amorphous SiO₂ from interface 2, amorphous La₂O₃ over amorphous SiO₂.", "In charge −1 it lies 1.1 Å into the amorphous SiO₂ from interface 2, amorphous La₂O₃ over amorphous SiO₂.", "In charge −2 it lies 1.2 Å into the amorphous SiO₂ from interface 2, amorphous La₂O₃ over amorphous SiO₂.", "In the cell of twice the area, the stack rearranged far from the defect in charge +2, so that gives no check."], "conventions": "Edges, levels and orbitals count from each functional's own valence edge of amorphous La₂O₃, where that layer comes nearest to the defect. A formation energy has the Fermi level there, and exchanges atoms with O₂ molecules. Atoms keep their numbers in the clean stack. The near atoms' places count from the defect's centre, with z across the layers. Each is at its periodic image nearest that, so a bond may cross the cell's edge. An IAO charge is an atom's charge in our DFT code's intrinsic atomic orbitals. A distortion includes any shift of whole layers against each other, which so small a cell can exaggerate.", "band_edges_eV": {"HSE06": {"amorphous La₂O₃": {"valence": 0.0, "conduction": 4.72}, "amorphous SiO₂": {"valence": -2.2, "conduction": 5.27}}, "HISS": {"amorphous La₂O₃": {"valence": 0.0, "conduction": 5.35}, "amorphous SiO₂": {"valence": -2.49, "conduction": 6.05}}, "TASK": {"amorphous La₂O₃": {"valence": 0.0, "conduction": 4.85}, "amorphous SiO₂": {"valence": -2.26, "conduction": 6.23}}, "r²SCAN": {"amorphous La₂O₃": {"valence": 0.0, "conduction": 3.73}, "amorphous SiO₂": {"valence": -2.04, "conduction": 4.32}}}, "lowest held charges as the Fermi level rises through the gap of amorphous La₂O₃": {"HSE06": ["+2", "+1", "0", "−2"], "HISS": ["+2", "+1", "0", "−2"], "TASK": ["+1", "−2"], "r²SCAN": ["+1", "0", "−1", "−2"]}, "charge_transition_levels": [{"charges": "+2/+1", "eV": {"HSE06": 0.15, "HISS": 0.4, "TASK": -1.05}, "against amorphous La₂O₃": {"in the gap": ["HSE06", "HISS"], "under the valence edge": ["TASK"]}, "in_HSE06": {"both_charges_can_be_the_lowest": true, "note": "The two charges differ in their bonds, so the distortion and any relaxation energy include that rebonding, which may have a barrier.", "from the edges of amorphous La₂O₃, eV": {"over_valence": 0.15, "under_conduction": 4.57}, "from the edges of amorphous SiO₂, eV": {"over_valence": 2.35, "under_conduction": 5.12}}}, {"charges": "+1/0", "eV": {"HSE06": 0.78, "HISS": 1.23, "TASK": 0.36, "r²SCAN": 0.29}, "against amorphous La₂O₃": {"in the gap": ["HSE06", "HISS", "TASK", "r²SCAN"]}, "in_HSE06": {"both_charges_can_be_the_lowest": true, "mass_weighted_distortion_angstrom_root_u": 11.9, "note": "The two charges differ in their bonds, so the distortion and any relaxation energy include that rebonding, which may have a barrier.", "from the edges of amorphous La₂O₃, eV": {"over_valence": 0.78, "under_conduction": 3.94}, "from the edges of amorphous SiO₂, eV": {"over_valence": 2.99, "under_conduction": 4.49}, "at the fixed atoms of charge +1": {"vertical_level_eV": 3.3, "relaxation_energy_eV": 2.51}, "eV in a cell of twice the area": 0.77}}, {"charges": "0/−1", "eV": {"HSE06": 1.51, "HISS": 2.08, "TASK": 0.23, "r²SCAN": 0.35}, "against amorphous La₂O₃": {"in the gap": ["HSE06", "HISS", "TASK", "r²SCAN"]}, "in_HSE06": {"both_charges_can_be_the_lowest": false, "note": "The two charges differ in their bonds, so the distortion and any relaxation energy include that rebonding, which may have a barrier.", "from the edges of amorphous La₂O₃, eV": {"over_valence": 1.51, "under_conduction": 3.22}, "from the edges of amorphous SiO₂, eV": {"over_valence": 3.71, "under_conduction": 3.76}}}, {"charges": "0/−2", "eV": {"HSE06": 1.23, "HISS": 1.7, "TASK": 0.22, "r²SCAN": 0.37}, "against amorphous La₂O₃": {"in the gap": ["HSE06", "HISS", "TASK", "r²SCAN"]}, "in_HSE06": {"both_charges_can_be_the_lowest": true, "note": "The two charges differ in their bonds, so the distortion and any relaxation energy include that rebonding, which may have a barrier.", "from the edges of amorphous La₂O₃, eV": {"over_valence": 1.23, "under_conduction": 3.5}, "from the edges of amorphous SiO₂, eV": {"over_valence": 3.43, "under_conduction": 4.04}}}, {"charges": "−1/−2", "eV": {"HSE06": 0.94, "HISS": 1.32, "TASK": 0.21, "r²SCAN": 0.38}, "against amorphous La₂O₃": {"in the gap": ["HSE06", "HISS", "TASK", "r²SCAN"]}, "in_HSE06": {"both_charges_can_be_the_lowest": false, "mass_weighted_distortion_angstrom_root_u": 12.8, "note": "The two charges differ in their bonds, so the distortion and any relaxation energy include that rebonding, which may have a barrier.", "note_on_the_distortion": "Its largest move is O79's, about 8 Å from the defect, and may be a rearrangement of the stack's own. The atoms within 5 Å of the defect give 5.7 Å√u.", "from the edges of amorphous La₂O₃, eV": {"over_valence": 0.94, "under_conduction": 3.78}, "from the edges of amorphous SiO₂, eV": {"over_valence": 3.14, "under_conduction": 4.33}, "at the fixed atoms of charge −1": {"vertical_level_eV": 3.06, "relaxation_energy_eV": 2.12}, "at the fixed atoms of charge −2": {"vertical_level_eV": -0.31, "relaxation_energy_eV": 1.25}}}], "U = E(q+1) + E(q−1) − 2E(q), in eV, by q": {"+1": {"HSE06": 0.64, "HISS": 0.82, "TASK": 1.41}, "0": {"HSE06": 0.72, "HISS": 0.86, "TASK": -0.12, "r²SCAN": 0.06}, "−1": {"HSE06": -0.57, "HISS": -0.76, "TASK": -0.02, "r²SCAN": 0.03}}, "charge_states": [{"charge": "+2", "formation_energy_eV": {"HSE06": 0.36, "HISS": -0.34}, "in_HSE06": {"net_spin_moment_mu_B": 0, "atoms": [{"atom": "O196", "bonds_angstrom": {"O83": 1.413, "O57": 1.414}, "bond_angles_degrees": [105.9], "iao_charge": 0.0}, {"atom": "La9", "bonds_angstrom": {"O193": 2.189, "O160": 2.272, "O52": 2.373, "O51": 2.438, "O49": 2.934, "O182": 3.026}, "iao_charge": 1.25, "iao_charge_in_the_clean_stack": 1.26}, {"atom": "O83", "bonds_angstrom": {"O196": 1.413, "Si91": 1.708, "La30": 2.871}, "bond_angles_degrees": [100.4, 100.8, 110.2], "iao_charge": -0.46, "iao_charge_in_the_clean_stack": -0.9}, {"atom": "La10", "bonds_angstrom": {"O87": 2.317, "O56": 2.37, "O178": 2.453, "O75": 2.472, "O86": 2.524, "O81": 2.618}, "iao_charge": 1.14, "iao_charge_in_the_clean_stack": 1.1}, {"atom": "O195", "bonds_angstrom": {"La16": 2.322, "La22": 2.333, "La3": 2.407, "La8": 3.091}, "bond_angles_degrees": [72.4, 83.1, 97.2, 108.5, 152.3, 167.7], "iao_charge": -0.71, "iao_charge_in_the_clean_stack": -0.72}, {"atom": "La16", "bonds_angstrom": {"O76": 2.297, "O195": 2.322, "O55": 2.413, "O137": 2.452, "O47": 2.455}, "iao_charge": 1.1, "iao_charge_in_the_clean_stack": 1.1}, {"atom": "O87", "bonds_angstrom": {"La32": 2.295, "La35": 2.303, "La10": 2.317}, "bond_angles_degrees": [106.4, 118.0, 133.1], "iao_charge": -0.69, "iao_charge_in_the_clean_stack": -0.69}, {"atom": "La21", "bonds_angstrom": {"O86": 2.148, "O75": 2.311, "O194": 2.391, "O170": 2.437, "O50": 3.042, "O159": 3.07}, "iao_charge": 1.18, "iao_charge_in_the_clean_stack": 1.21}], "new_bonds_angstrom": {"La9–O49": 2.93, "O57–O196": 1.41, "O83–O196": 1.41}, "broken_bonds_angstrom": {"La9–O83": 4.07, "La10–O195": 3.46, "La16–O87": 3.46, "La21–O83": 3.67}, "largest_move_of_a_host_atom_angstrom": {"within 5 Å": 1.12, "beyond": 0.46}, "included_correction_for_periodic_images_eV": 0.26, "near_atoms_angstrom": {"O156": [-0.03, 0.22, 0.02], "Si100": [-0.31, -0.69, -1.3], "Si91": [0.84, 0.56, 1.3], "O144": [1.12, -1.22, -1.83], "O196": [0.61, -1.99, 1.42], "O127": [-0.98, 0.34, -2.31], "O83": [1.35, -0.92, 1.97], "O129": [-1.31, -1.93, -1.08], "O174": [0.03, 1.36, 2.41], "O182": [2.28, 1.29, 1.06], "O171": [3.14, 0.38, -1.27], "Si93": [2.44, -0.5, -2.44], "O57": [-0.19, -2.49, 2.47], "Si121": [3.15, 1.66, -0.3], "O149": [0.72, 2.67, -2.78], "O164": [2.51, 2.97, -0.95], "Si103": [-1.59, 0.83, -3.71], "La30": [0.17, -0.74, 4.58], "O51": [1.58, 1.48, 4.48], "O159": [1.89, -4.09, 2.59], "O50": [5.14, -1.21, 1.51], "La9": [3.82, 1.88, 3.6], "O86": [2.06, -1.87, 4.87], "O52": [-5.16, 0.93, 2.8], "La21": [3.98, -2.4, 4.07], "O160": [3.28, 4.08, 3.8], "O170": [-4.66, -2.02, 4.53], "O56": [0.11, -0.89, 6.84], "O49": [-5.39, 4.08, 2.85], "O193": [5.03, 1.58, 5.39], "La32": [1.67, 5.23, 5.36], "La22": [-2.14, -1.82, 7.2], "O194": [4.59, -4.71, 4.15], "O76": [-0.24, 4.43, 6.51], "La10": [2.08, -2.08, 7.39], "O75": [4.32, -2.25, 6.35], "O137": [-2.7, -4.61, 6.39], "O81": [2.93, 0.36, 7.83], "O87": [1.95, -4.38, 7.17], "O195": [-0.93, -3.1, 8.74], "La8": [-0.03, -0.34, 9.77], "La16": [-1.21, -5.35, 8.19], "O178": [1.75, -2.07, 9.82], "O55": [-2.24, 3.93, 9.53], "La35": [2.82, 5.31, 8.85], "O47": [0.59, 5.48, 9.86], "La3": [0.12, -3.44, 10.88]}}}, {"charge": "+1", "formation_energy_eV": {"HSE06": 0.51, "HISS": 0.07, "r²SCAN": 1.15}, "in_HSE06": {"net_spin_moment_mu_B": 1, "atoms": [{"atom": "O196", "bonds_angstrom": {"O57": 1.316}, "iao_charge": -0.15}, {"atom": "O57", "bonds_angstrom": {"O196": 1.316, "Si112": 1.718, "La30": 2.776}, "bond_angles_degrees": [105.1, 115.2, 120.2], "iao_charge": -0.3, "iao_charge_in_the_clean_stack": -0.9}], "new_bonds_angstrom": {"O57–O196": 1.32}, "largest_move_of_a_host_atom_angstrom": {"within 5 Å": 0.36, "beyond": 0.14}, "hirshfeld_spins": {"O196": 0.67, "O57": 0.26}, "hyperfine_couplings_MHz": [{"atom": "O196", "isotope": "O-17", "isotropic": -50.2, "principal_values": [-297.5, 72.7, 74.2]}, {"atom": "O57", "isotope": "O-17", "isotropic": -30.0, "principal_values": [-131.6, 19.1, 22.7]}, {"atom": "Si112", "isotope": "Si-29", "isotropic": 7.5, "principal_values": [6.1, 7.8, 8.7]}, {"atom": "O129", "isotope": "O-17", "isotropic": -2.9, "principal_values": [-7.3, -0.6, -0.6]}], "localised_orbitals": [{"eV": 2.13, "spin": "down", "filling": 0.0, "share_on_the_near_atoms": 0.97, "largest_shares": {"O196": 0.65, "O57": 0.26}}], "included_correction_for_periodic_images_eV": 0.05, "near_atoms_angstrom": {"O156": [0.37, 0.01, 0.23], "Si100": [-0.15, -0.68, -1.14], "Si91": [1.19, 0.49, 1.56], "O127": [-0.87, 0.43, -2.07], "O129": [-1.21, -1.9, -1.0], "O144": [1.19, -1.22, -1.9], "O196": [0.13, -2.38, 1.31], "O174": [0.12, 1.33, 2.46], "O182": [2.37, 1.53, 1.07], "O83": [1.95, -0.49, 2.58], "O171": [3.18, 0.38, -1.18], "Si93": [2.53, -0.48, -2.4], "Si121": [3.19, 1.74, -0.33], "O57": [-0.32, -2.68, 2.51], "Si103": [-1.46, 0.77, -3.54], "O149": [0.75, 2.73, -2.89], "O164": [2.55, 3.0, -1.09], "La30": [0.15, -0.77, 4.47], "Si112": [0.16, -4.31, 2.77]}}, "change of HSE06's formation energy in a cell of twice the area, eV": 0.02, "higher_forms_without_the_electronic_search": {"r²SCAN": [{"eV_higher": 0.03, "net_spin_moment_mu_B": 1, "new_bonds_angstrom": {"La30–O196": 2.53, "O57–O196": 1.31}, "broken_bonds_angstrom": {"La30–O57": 3.61}}, {"eV_higher": 0.15, "net_spin_moment_mu_B": 1, "new_bonds_angstrom": {"O57–O196": 1.33}}]}}, {"charge": "0", "formation_energy_eV": {"HSE06": 1.3, "HISS": 1.29, "r²SCAN": 1.44}, "in_HSE06": {"net_spin_moment_mu_B": 0, "atoms": [{"atom": "O196", "bonds_angstrom": {"O156": 1.445, "Si100": 1.655}, "bond_angles_degrees": [107.8], "iao_charge": -0.49}, {"atom": "Si100", "bonds_angstrom": {"O129": 1.596, "O127": 1.602, "O144": 1.617, "O196": 1.655}, "bond_angles_degrees": [100.4, 108.1, 109.2, 111.1, 112.1, 115.5], "iao_charge": 1.86, "iao_charge_in_the_clean_stack": 1.85}, {"atom": "O156", "bonds_angstrom": {"O196": 1.445, "Si91": 1.647}, "bond_angles_degrees": [104.7], "iao_charge": -0.47, "iao_charge_in_the_clean_stack": -0.9}], "new_bonds_angstrom": {"Si100–O196": 1.66, "O156–O196": 1.45}, "broken_bonds_angstrom": {"Si100–O156": 2.51}, "largest_move_of_a_host_atom_angstrom": {"within 5 Å": 0.85, "beyond": 0.23}, "included_correction_for_periodic_images_eV": 0.0, "near_atoms_angstrom": {"O196": [0.0, 0.0, 0.0], "O156": [0.99, -0.75, 0.74], "Si100": [-0.3, -0.82, -1.41], "Si91": [1.6, 0.33, 1.83], "O127": [-1.02, 0.33, -2.26], "O144": [1.12, -1.26, -2.05], "O129": [-1.28, -2.07, -1.28], "O174": [0.4, 1.12, 2.58], "O182": [2.55, 1.45, 1.12], "O171": [3.12, 0.32, -1.2], "Si93": [2.49, -0.49, -2.45], "O57": [-0.25, -2.46, 2.68], "Si121": [3.23, 1.68, -0.34], "O83": [2.5, -0.4, 2.93], "O149": [0.68, 2.69, -2.81], "O164": [2.53, 2.93, -1.05], "Si103": [-1.52, 0.76, -3.73]}}, "change of HSE06's formation energy in a cell of twice the area, eV": 0.01, "higher_forms_without_the_electronic_search": {"HSE06": [{"eV_higher": 0.25, "net_spin_moment_mu_B": 0, "new_bonds_angstrom": {"O57–O196": 1.45, "Si91–O196": 1.83}}], "r²SCAN": [{"eV_higher": 0.1, "net_spin_moment_mu_B": 0, "new_bonds_angstrom": {"Si100–O196": 1.66, "O156–O196": 1.46}, "broken_bonds_angstrom": {"Si100–O156": 2.39}}, {"eV_higher": 0.18, "net_spin_moment_mu_B": 0, "new_bonds_angstrom": {"La8–O81": 2.71, "La9–O196": 2.6, "La17–O89": 2.62, "La18–O55": 2.96, "La21–O52": 3.0, "La26–O196": 2.58, "La35–O178": 2.85, "O52–O196": 1.53, "Si92–O196": 1.89}, "broken_bonds_angstrom": {"La8–O178": 3.42, "La17–O142": 3.2, "La21–O50": 3.97, "La24–O62": 3.3, "La26–O52": 3.6, "La27–O55": 3.46, "La33–O58": 3.41}}, {"eV_higher": 0.24, "net_spin_moment_mu_B": 0, "new_bonds_angstrom": {"La30–O196": 2.34, "O57–O196": 1.47}}, {"eV_higher": 0.39, "net_spin_moment_mu_B": 0, "new_bonds_angstrom": {"La26–O196": 2.7, "O40–O196": 1.46, "Si122–O196": 1.7}, "broken_bonds_angstrom": {"La26–O40": 3.58, "La26–O189": 3.5, "O40–Si122": 2.74}}, {"eV_higher": 0.56, "net_spin_moment_mu_B": 0, "new_bonds_angstrom": {"Si91–O196": 1.66, "O156–O196": 1.45}, "broken_bonds_angstrom": {"Si91–O156": 2.49}}, {"eV_higher": 0.82, "net_spin_moment_mu_B": 0, "new_bonds_angstrom": {"La26–O196": 2.71, "O40–O196": 1.51, "Si92–O196": 1.8}, "broken_bonds_angstrom": {"La26–O40": 3.45}}]}}, {"charge": "−1", "formation_energy_eV": {"HSE06": 2.81, "HISS": 3.38, "r²SCAN": 1.79}, "in_HSE06": {"net_spin_moment_mu_B": 1, "atoms": [{"atom": "O196", "bonds_angstrom": {"Si92": 1.729, "La26": 2.487, "La9": 2.515}, "bond_angles_degrees": [109.4, 110.6, 115.2], "iao_charge": -0.62}, {"atom": "O52", "bonds_angstrom": {"Si92": 1.73, "La9": 2.44, "La21": 2.46}, "bond_angles_degrees": [109.6, 113.9, 136.4], "iao_charge": -0.67, "iao_charge_in_the_clean_stack": -0.88}, {"atom": "La8", "bonds_angstrom": {"O132": 2.259, "O153": 2.306, "O66": 2.341, "O81": 2.546, "O195": 2.722, "O56": 2.724}, "iao_charge": 1.04, "iao_charge_in_the_clean_stack": 1.1}, {"atom": "O178", "bonds_angstrom": {"La3": 2.34, "La20": 2.394, "La10": 2.541, "La35": 2.703}, "bond_angles_degrees": [91.7, 102.0, 102.6, 105.2, 109.0, 140.4], "iao_charge": -0.73, "iao_charge_in_the_clean_stack": -0.75}, {"atom": "La16", "bonds_angstrom": {"O76": 2.29, "O137": 2.391, "O47": 2.404, "O87": 2.429, "O195": 2.473}, "iao_charge": 1.11, "iao_charge_in_the_clean_stack": 1.1}, {"atom": "O55", "bonds_angstrom": {"La13": 2.364, "La28": 2.403, "La18": 2.594}, "bond_angles_degrees": [86.6, 112.8, 142.7], "iao_charge": -0.79, "iao_charge_in_the_clean_stack": -0.78}, {"atom": "La17", "bonds_angstrom": {"O190": 2.272, "O146": 2.293, "O153": 2.372, "O89": 2.522, "O48": 2.617, "O54": 2.694}, "iao_charge": 1.1, "iao_charge_in_the_clean_stack": 1.1}, {"atom": "O142", "bonds_angstrom": {"La31": 2.291, "La24": 2.309, "La27": 2.349}, "bond_angles_degrees": [103.6, 121.2, 131.2], "iao_charge": -0.69, "iao_charge_in_the_clean_stack": -0.74}], "new_bonds_angstrom": {"La2–O160": 3.12, "La8–O81": 2.55, "La9–O196": 2.51, "La17–O89": 2.52, "La18–O55": 2.59, "La19–O168": 2.66, "La21–O52": 2.46, "La26–O196": 2.49, "La34–O62": 2.54, "La35–O178": 2.7, "Si92–O196": 1.73}, "broken_bonds_angstrom": {"La8–O178": 3.72, "La16–O55": 3.37, "La17–O142": 3.62, "La19–O177": 3.16, "La21–O83": 3.21, "La24–O62": 3.31, "La26–O52": 3.7, "La27–O55": 3.72, "La33–O58": 3.63}, "largest_move_of_a_host_atom_angstrom": {"within 5 Å": 1.61, "beyond": 1.04}, "hirshfeld_spins": {"O196": 0.51, "O52": 0.41}, "hyperfine_couplings_MHz": [{"atom": "O196", "isotope": "O-17", "isotropic": -44.7, "principal_values": [-227.2, 46.1, 47.1]}, {"atom": "O52", "isotope": "O-17", "isotropic": -52.9, "principal_values": [-198.8, 19.5, 20.6]}, {"atom": "La21", "isotope": "La-139", "isotropic": 22.5, "principal_values": [10.9, 11.3, 45.3]}, {"atom": "Si92", "isotope": "Si-29", "isotropic": 35.1, "principal_values": [33.2, 35.4, 36.7]}], "localised_orbitals": [{"eV": 2.39, "spin": "down", "filling": 0.0, "share_on_the_near_atoms": 0.94, "largest_shares": {"O196": 0.47, "O52": 0.38}}], "included_correction_for_periodic_images_eV": 0.04, "near_atoms_angstrom": {"O156": [0.2, -0.17, 0.33], "Si100": [-0.18, -0.77, -1.12], "Si91": [1.06, 0.55, 1.5], "O127": [-0.86, 0.4, -2.02], "O144": [1.22, -1.24, -1.81], "O129": [-1.2, -1.99, -1.16], "O182": [2.11, 1.63, 0.83], "O174": [0.03, 1.41, 2.43], "O83": [1.96, -0.29, 2.51], "O171": [3.21, 0.45, -1.28], "O57": [-0.19, -2.37, 2.56], "Si93": [2.53, -0.5, -2.4], "Si121": [3.16, 1.79, -0.38], "Si103": [-1.55, 0.77, -3.44], "O149": [0.75, 2.73, -2.76], "O164": [2.72, 3.11, -1.19], "Si92": [-4.86, -0.09, 1.76], "La9": [3.55, 1.62, 3.42], "O52": [4.81, -0.39, 2.83], "La26": [-3.4, 1.32, 4.56], "O196": [-5.05, 1.34, 2.71], "La21": [3.91, -2.32, 4.06], "O56": [0.04, -0.71, 6.69], "O76": [-0.21, 4.42, 6.43], "La10": [1.93, -2.11, 7.34], "O137": [-2.55, -4.51, 6.34], "O87": [1.46, -4.38, 7.15], "O81": [2.34, 0.5, 8.29], "La13": [-2.89, 2.31, 8.17], "O66": [-0.39, 2.2, 8.71], "O132": [-2.12, 0.02, 8.8], "O195": [-0.45, -2.6, 8.69], "La8": [0.07, -0.01, 9.33], "La16": [-0.79, -4.92, 7.9], "O178": [2.36, -2.91, 9.71], "La35": [2.87, -5.42, 8.86], "O55": [-3.07, 4.23, 9.54], "O190": [1.4, -0.94, -11.01], "La27": [0.38, 3.42, 10.7], "La3": [0.32, -3.15, 10.83], "O47": [0.41, -5.33, 9.94], "O54": [2.94, 1.72, -10.87], "O153": [0.46, 0.91, 11.41], "O48": [0.04, 1.52, -11.58], "La18": [-4.52, -4.67, 9.98], "La24": [0.12, 3.87, -11.71], "La20": [3.88, -2.55, 11.53], "O146": [3.93, 0.0, 12.08], "O89": [1.68, -2.17, 12.49], "La28": [-3.43, 3.68, 11.86], "La17": [1.92, 0.25, -12.88], "O142": [1.67, 3.82, 12.62], "La31": [3.74, 4.76, 12.87]}}, "higher_forms_without_the_electronic_search": {"r²SCAN": [{"eV_higher": 0.4, "net_spin_moment_mu_B": 1, "new_bonds_angstrom": {"La6–O176": 2.84, "Si91–O196": 1.64}, "broken_bonds_angstrom": {"La6–O137": 3.23}}, {"eV_higher": 0.69, "net_spin_moment_mu_B": 1, "new_bonds_angstrom": {"La6–O191": 3.09, "La26–O196": 2.53, "Si92–O196": 1.76}, "broken_bonds_angstrom": {"La26–O40": 3.5}}, {"eV_higher": 0.75, "net_spin_moment_mu_B": 1, "new_bonds_angstrom": {"La26–O196": 2.84, "O40–Si118": 1.88, "Si92–O196": 1.68, "Si122–O196": 1.65}, "broken_bonds_angstrom": {"La26–O40": 5.0, "O40–Si122": 3.46}}, {"eV_higher": 1.05, "net_spin_moment_mu_B": 1, "new_bonds_angstrom": {"Si100–O196": 1.66}}]}}, {"charge": "−2", "formation_energy_eV": {"HSE06": 3.75, "HISS": 4.7, "r²SCAN": 2.18}, "in_HSE06": {"net_spin_moment_mu_B": 0, "atoms": [{"atom": "O196", "bonds_angstrom": {"Si92": 1.703, "La9": 2.368, "La26": 2.386}, "bond_angles_degrees": [101.4, 106.9, 117.5], "iao_charge": -0.83}, {"atom": "La8", "bonds_angstrom": {"O132": 2.272, "O153": 2.308, "O66": 2.335, "O81": 2.435, "O56": 2.773, "O195": 2.796}, "iao_charge": 1.02, "iao_charge_in_the_clean_stack": 1.1}, {"atom": "O178", "bonds_angstrom": {"La3": 2.361, "La20": 2.384, "La10": 2.52, "La35": 2.65}, "bond_angles_degrees": [94.2, 102.3, 103.0, 106.1, 107.3, 139.1], "iao_charge": -0.74, "iao_charge_in_the_clean_stack": -0.75}, {"atom": "La14", "bonds_angstrom": {"O66": 2.353, "O139": 2.385, "O81": 2.404, "O51": 2.494, "O76": 2.64, "O56": 2.728, "O176": 3.135}, "iao_charge": 1.17, "iao_charge_in_the_clean_stack": 1.11}, {"atom": "O79", "bonds_angstrom": {"La27": 2.354, "La35": 2.361, "La23": 2.401, "La31": 2.876}, "bond_angles_degrees": [96.3, 98.4, 101.9, 106.1, 120.6, 125.9], "iao_charge": -0.73, "iao_charge_in_the_clean_stack": -0.71}, {"atom": "La16", "bonds_angstrom": {"O76": 2.31, "O47": 2.362, "O137": 2.363, "O87": 2.397, "O195": 2.499}, "iao_charge": 1.1, "iao_charge_in_the_clean_stack": 1.1}, {"atom": "O55", "bonds_angstrom": {"La28": 2.363, "La13": 2.402, "La18": 2.495}, "bond_angles_degrees": [89.6, 112.6, 144.5], "iao_charge": -0.78, "iao_charge_in_the_clean_stack": -0.78}, {"atom": "La17", "bonds_angstrom": {"O190": 2.255, "O146": 2.302, "O153": 2.352, "O89": 2.486, "O54": 2.66, "O48": 2.737}, "iao_charge": 1.09, "iao_charge_in_the_clean_stack": 1.1}], "new_bonds_angstrom": {"La2–O160": 2.84, "La6–O176": 2.89, "La8–O81": 2.43, "La9–O196": 2.37, "La14–O56": 2.73, "La14–O176": 3.13, "La17–O89": 2.49, "La18–O55": 2.5, "La21–O52": 2.26, "La26–O196": 2.39, "La31–O79": 2.88, "La34–O62": 2.61, "La35–O178": 2.65, "Si92–O196": 1.7}, "broken_bonds_angstrom": {"La8–O178": 3.84, "La14–O79": 3.91, "La16–O55": 3.53, "La17–O142": 4.11, "La21–O83": 3.4, "La22–O137": 3.32, "La26–O52": 3.81, "La26–O193": 3.18, "La27–O55": 3.89, "La31–O45": 3.43, "La33–O58": 3.38, "La33–O81": 3.47}, "largest_move_of_a_host_atom_angstrom": {"within 5 Å": 1.84, "beyond": 1.1}, "localised_orbitals": [{"eV": 0.17, "spin": "both", "filling": 1.0, "share_on_the_near_atoms": 0.9, "largest_shares": {"O196": 0.35, "O52": 0.29, "O67": 0.11, "O50": 0.06}}], "included_correction_for_periodic_images_eV": 0.15, "near_atoms_angstrom": {"O156": [0.14, -0.17, 0.27], "Si100": [-0.18, -0.78, -1.18], "Si91": [1.02, 0.59, 1.41], "O127": [-0.88, 0.37, -2.08], "O144": [1.24, -1.22, -1.84], "O129": [-1.17, -2.04, -1.23], "O182": [2.04, 1.66, 0.71], "O174": [-0.03, 1.44, 2.34], "O83": [1.91, -0.27, 2.4], "O171": [3.23, 0.5, -1.36], "O57": [-0.14, -2.43, 2.59], "Si93": [2.53, -0.47, -2.45], "Si121": [3.17, 1.82, -0.43], "Si103": [-1.58, 0.77, -3.48], "O149": [0.74, 2.72, -2.73], "O164": [2.76, 3.16, -1.23], "O51": [1.46, 1.6, 4.51], "O176": [-1.08, 1.88, 4.71], "La9": [3.69, 1.44, 3.37], "Si92": [-4.95, -0.08, 1.88], "La26": [-3.38, 1.38, 4.41], "O196": [-5.04, 1.42, 2.7], "O56": [0.14, -0.44, 6.71], "La14": [1.12, 2.1, 6.93], "O76": [-0.18, 4.33, 6.39], "La10": [1.95, -2.1, 7.35], "O137": [-2.53, -4.61, 6.32], "O139": [2.73, 3.86, 6.93], "O87": [1.54, -4.4, 7.07], "O81": [2.24, 0.67, 8.52], "La13": [-2.92, 2.35, 8.1], "O195": [-0.33, -2.55, 8.56], "O66": [-0.37, 2.26, 8.74], "O132": [-2.12, 0.07, 8.79], "La16": [-0.69, -4.9, 7.79], "La8": [0.06, 0.07, 9.44], "O178": [2.42, -2.95, 9.67], "La35": [2.95, -5.42, 8.87], "La23": [4.03, 1.62, 9.94], "O55": [-3.16, 4.27, 9.52], "O79": [2.72, 3.62, 10.17], "O190": [1.29, -0.93, -11.03], "O47": [0.38, -5.34, 9.84], "La3": [0.34, -3.18, 10.76], "La27": [0.45, 3.5, 10.77], "O54": [2.93, 1.68, -10.91], "O153": [0.37, 0.99, 11.53], "O48": [0.03, 1.7, -11.51], "La18": [-4.46, -4.64, 9.91], "La20": [3.9, -2.52, 11.49], "O146": [3.89, 0.02, 12.04], "O89": [1.66, -2.15, 12.45], "La28": [-3.46, 3.68, 11.79], "La17": [1.89, 0.22, -12.88], "La31": [3.75, 4.73, 12.61]}}, "higher_forms_without_the_electronic_search": {"HSE06": [{"eV_higher": 0.22, "net_spin_moment_mu_B": 0, "new_bonds_angstrom": {"La8–O81": 2.57, "La9–O196": 2.4, "La13–O76": 2.9, "La13–O176": 3.04, "La14–O193": 2.83, "La17–O89": 2.57, "La19–O168": 2.58, "La21–O52": 2.25, "La26–O196": 2.37, "La34–O62": 2.58, "La35–O178": 3.04, "Si92–O196": 1.71}, "broken_bonds_angstrom": {"La8–O168": 3.28, "La8–O178": 3.25, "La13–O41": 3.52, "La14–O76": 3.33, "La17–O142": 3.39, "La19–O177": 3.25, "La21–O83": 3.43, "La24–O62": 3.33, "La26–O52": 3.8, "La26–O193": 3.6, "La33–O58": 3.29}}], "r²SCAN": [{"eV_higher": 0.17, "net_spin_moment_mu_B": 0, "new_bonds_angstrom": {"La8–O81": 2.62, "La9–O196": 2.4, "La13–O76": 2.94, "La13–O176": 3.04, "La14–O193": 2.89, "La17–O89": 2.67, "La21–O52": 2.26, "La26–O196": 2.37, "La35–O178": 3.03, "Si92–O196": 1.72}, "broken_bonds_angstrom": {"La8–O168": 3.2, "La8–O178": 3.22, "La13–O41": 3.4, "La14–O76": 3.32, "La19–O177": 3.15, "La21–O50": 3.9, "La21–O83": 3.33, "La24–O62": 3.24, "La26–O52": 3.81, "La26–O193": 3.58}}, {"eV_higher": 0.61, "net_spin_moment_mu_B": 0, "new_bonds_angstrom": {"La6–O138": 2.96, "La26–O196": 2.7, "O40–Si118": 1.68, "Si92–O196": 1.7, "Si122–O196": 1.63}, "broken_bonds_angstrom": {"La26–O40": 4.96, "O40–Si122": 3.61}}, {"eV_higher": 0.83, "net_spin_moment_mu_B": 0, "new_bonds_angstrom": {"La8–O81": 3.04, "La26–O196": 3.03, "O40–Si118": 1.68, "O40–Si119": 1.74, "Si92–O196": 1.65, "Si122–O196": 1.65}, "broken_bonds_angstrom": {"La26–O40": 5.82, "O40–Si92": 2.6, "O40–Si122": 4.12}}, {"eV_higher": 1.2, "net_spin_moment_mu_B": 0, "new_bonds_angstrom": {"La2–O160": 3.04, "La6–O191": 3.12, "La26–O196": 2.37, "La32–O194": 2.99, "Si92–O196": 1.58}, "broken_bonds_angstrom": {"La21–O169": 3.65, "La26–O40": 3.65, "O50–Si92": 3.2}}, {"eV_higher": 1.36, "net_spin_moment_mu_B": 0, "new_bonds_angstrom": {"La14–O56": 2.84, "La26–O196": 2.36, "La30–O196": 2.65, "La33–O170": 3.08, "O40–Si118": 1.73, "Si122–O196": 1.61}, "broken_bonds_angstrom": {"La21–O50": 3.64, "La21–O170": 3.16, "La22–O137": 3.23, "La26–O40": 4.08, "La26–O189": 3.94, "O40–Si122": 2.84}}]}}], "to_add_to_HSE06's_formation_energies_eV": {"with O from amorphous SiO₂ that is in equilibrium with the element Si": 4.29}, "charges_tried_and_not_held": {"r²SCAN": {"+2": "the charge or a change of bonds went elsewhere in the stack"}}, "agreement_of_the_functionals": {"formation_energies_of_one_sign": "4 of 5"}, "run_times": ["r²SCAN relaxation in our DFT code (195 atoms): 94 s on 16 vCPUs (AMD EPYC).", "search of the defect's forms with the learned potential PET-MAD, 2 runs (196 atoms): 538 to 552 s each on 16 vCPUs (AMD EPYC, Intel Xeon).", "r²SCAN single point with a search for lower states in our DFT code (195 atoms): 114 s on 16 vCPUs (AMD EPYC).", "r²SCAN rough single points on the proposed forms in our DFT code, 8 runs (196 atoms): 123 to 185 s each on 16 vCPUs (AMD EPYC 9755, Intel Xeon 6975P-C).", "r²SCAN relaxation in our DFT code, 36 runs (195 to 196 atoms): 12 to 38 s each on one H100.", "relaxations with a learned potential, and not DFT, 7 runs (196 atoms): 9 to 27 s each on one shared H100.", "r²SCAN single point with a search for lower states in our DFT code, 5 runs (196 atoms): 12 to 13 s each on one H100.", "HSE06 relaxation in our DFT code (195 atoms): 438 s on 16 vCPUs (AMD EPYC).", "HSE06 single point with a search for lower states in our DFT code (195 atoms): 28 s on one H200.", "HSE06 relaxation in our DFT code, 14 runs (196 to 391 atoms): 21 to 156 s each on one H100.", "HSE06 single point with a search for lower states in our DFT code, 8 runs (196 atoms): 29 to 57 s each on one H100.", "HISS single point with a search for lower states in our DFT code, 5 runs (196 atoms): 42 to 55 s each on one H100.", "HISS single point with a search for lower states in our DFT code (195 atoms): 43 s on one H200.", "TASK single point with a search for lower states in our DFT code, 5 runs (196 atoms): 12 to 13 s each on one H100.", "TASK single point with a search for lower states in our DFT code (195 atoms): 116 s on 16 vCPUs (AMD EPYC)."]}